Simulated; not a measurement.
{"formula": "RbNaRu2O8", "space_group": "P2/c", "property": "altermagnetism and spin splitting", "method": {"name": "r²SCAN", "program": "dft", "known_error": "Its classing of a given order agreed with a second analysis for all 137 antiferromagnets in our tests, so it is as sure as the calculated order and structure."}, "notes": ["These values belong to the calculated collinear order, which may well not be the real one, and another order would have others.", "The remaining notes are on the crystal's structure and ground state.", "r²SCAN can choose the wrong magnetic order, or give one to a crystal that really has none."], "caution": "The crystal's structure or ground state is in some doubt; see the notes after the results.", "structure": {"cell": {"a": 7.194, "b": 5.806, "c": 10.332, "beta": 113.3}, "sites": [["Rb", "2e", 0, 0.227, 0.25], ["Na", "2f", 0.5, 0.7552, 0.25], ["Ru", "4g", 0.3202, 0.2679, 0.0296], ["O", "4g", 0.2311, 0.4984, 0.0929], ["O", "4g", 0.2318, 0.2351, 0.8498], ["O", "4g", 0.2563, 0.0218, 0.0972], ["O", "4g", 0.4197, 0.2924, 0.4052]], "relaxed_in": "r²SCAN", "starting_structure": "a calculated one from the Alexandria database"}, "values": {"is_altermagnet": false, "largest_spin_moment_within_a_sphere_μB": 0.37}, "ground_state": {"method": "r²SCAN", "program": "dft", "energy_above_hull_meV_per_atom": 33, "magnetic_order": "antiferromagnetic"}, "notes_on_the_results": {"notes": ["In the calculated order, spins are parallel out to 3.95 Å, and opposed in half of the Ru–Ru pairs at 4.25 Å and in none at 5.16 Å. The real crystal's pattern can be another.", "It isn't an altermagnet, since a translation takes one spin's atoms to the other's, which makes the two spins' bands the same at every k-point. None of the orders that were searched is one.", "The remaining notes are on the crystal's structure and ground state.", "The crystal's relaxation began in space group C2/m with 12 atoms in the primitive cell, and didn't keep that symmetry.", "Against the structure on which the magnetic orders were first compared, the lowest one's relaxation strains the crystal by up to 4.2% and shifts atoms by up to 0.34 Å.", "Without a U, the gap in r²SCAN of a compound with moments on an open d shell can be several times too narrow.", "The ground state leaves out spin–orbit coupling, which is strong on Ru, and can change or remove the moments, and with them the order and any gap."]}}